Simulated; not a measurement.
{"formula": "Ba2CaTe3", "space_group": "P-3m1", "property": "surface energy and band edges", "of": {"face": "(1 0 -1 1)", "termination": "half a plane of Te, with Ba at 0.61 Å, Te at 1.22 Å and Ca at 1.96 Å beneath it as cut"}, "method": {"name": "r²SCAN+rVV10 on a slab, with HSE06 for the band edges that are marked so", "program": "dft", "known_error": "In our tests on ten faces, ionisation energies were on average 0.4 eV off in HSE06 and 0.8 in r²SCAN, and up to 1.1 and 1.7 too low (MgO), and seven faces' affinities 0.3 and 0.4 eV off on average, and up to 0.9 and 1.2; the surface energy is untested."}, "notes": ["The band edges are the crystal's own, and leave out the face's states in the gap.", "The cut leaves half of one plane on each side, and a face that ends in a whole plane can have very different values.", "The cut breaks 8.3 Ba–Te (3.47 Å) and 3.3 Ca–Te (3.26 Å) bonds per nm², for the two new faces together.", "The slab is bare and stoichiometric. A learned potential (PET-OMat) chose its cut and starting positions, from which r²SCAN+rVV10 relaxed it, with its middle held. A reconstruction may have been missed.", "The remaining notes are on the crystal's structure and ground state.", "The gap in r²SCAN+rVV10 is typically 20 to 30% too narrow, by our tests.", "With spin–orbit coupling a gap in r²SCAN+rVV10 is usually too narrow, so it needn't be nearer the real one than the gap without."], "values": {"surface_energy_J_per_m2": 0.59, "ionisation_energy_eV": 4.82, "electron_affinity_eV": 3.03, "ionisation_energy_hse06_eV": 5.03, "electron_affinity_hse06_eV": 2.85, "gap_at_face_eV": 1.61, "filled_surface_states_above_valence_top_eV": 0.18, "tensile_surface_stress_averaged_over_directions_N_per_m": 0.2, "outer_atoms_move_out_from_slab_middle_A": {"Te": 0.18}}, "structure": {"cell": {"a": 4.797, "c": 11.804}, "sites": [["Ba", "2d", "1/3", "2/3", 0.3227], ["Ca", "1a", 0, 0, 0], ["Te", "1b", 0, 0, 0.5], ["Te", "2d", "1/3", "2/3", 0.8551]], "relaxed_in": "r²SCAN+rVV10", "starting_structure": "a calculated one from the Open Quantum Materials Database", "slab": {"atoms": 72, "thickness_A": 23.5, "surface_cell": {"a": 9.59, "b": 12.74, "gamma": 79.1}}}, "ground_state": {"method": "r²SCAN+rVV10", "program": "dft", "energy_above_hull_meV_per_atom": 24, "magnetic_order": "none"}, "notes_on_the_results": {"notes": ["The values leave out spin–orbit coupling, which takes the crystal's gap from 1.79 to 1.55 eV, and can move both band edges.", "Another cut of this face gives 0.59 J/m²."]}, "run_times": {"this_property": ["The learned potential PET-OMat, first guess at the structure, which DFT may not use (6 atoms): 11 s on 4 vCPUs (AMD EPYC).", "The learned potential PET-OMat, screening and relaxations of candidate slabs, 3 runs (at most 128 atoms): from 41 s (1 face) to 2.3 min (13 faces) on 16 vCPUs, summing to 3.8 min.", "r²SCAN+rVV10 relaxation in a fixed cell, 10 runs (cell with vacuum): from 25 s (24 atoms, 8 k-points, 4 steps) to 2.2 min (72 atoms, 4 k-points, 5 steps) on 16 vCPUs (Intel Xeon), summing to 12 min.", "r²SCAN+rVV10 single point, 13 runs (cell with vacuum): from 19 s (24 atoms, 10 k-points) to 3.0 min (72 atoms, 6 k-points) on 16 vCPUs (Intel Xeon), summing to 11 min.", "r²SCAN+rVV10 single point, 6 runs: from 7 s (6 atoms, 60 k-points) to 38 s (24 atoms, 6 k-points, cell with vacuum) on 4 vCPUs (Intel Xeon), summing to 2.0 min.", "r²SCAN+rVV10 single point with band energies, 5 runs (cell with vacuum): from 74 s (36 atoms, 10 k-points, bands at 18 k-points) to 6.3 min (72 atoms, 6 k-points, bands at 14 k-points) on 16 vCPUs (Intel Xeon), summing to 16 min.", "r²SCAN+rVV10 single point with band energies, 2 runs (6 atoms, bands at 1 k-point): 7 s (36 k-points) and 8 s (50 k-points) on 4 vCPUs (Intel Xeon).", "HSE06 single point with band energies (6 atoms, 50 k-points, bands at 1 k-point): 18 s on 16 vCPUs (AMD EPYC).", "HSE06 single point, 5 runs (cell with vacuum): from 63 s (30 atoms, 3 k-points) to 4.0 min (48 atoms, 2 k-points) on 16 vCPUs (Intel Xeon), summing to 12 min.", "Together these used 15 vCPU-hours.", "These runs were for 5 cuts of its faces together."]}}